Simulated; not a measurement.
{"formula": "Ba3Si2As4", "space_group": "C2/c", "property": "electric field gradients and quadrupole couplings", "method": {"name": "r²SCAN+rVV10", "program": "dft", "known_error": "In our tests on 74 crystals, 83 quadrupole couplings of various elements lay typically 10% from the measured ones, and within 25% four times in five, though small ones can be far off."}, "notes": ["The gradients are for atoms at rest. Vzz is the tensor's principal value of largest size. A coupling is the size of eQVzz/h, for the isotope's tabulated quadrupole moment Q (Stone, IAEA, INDC(NDS)-0833, 2021). A site's number counts its element's sites in the structure's order."], "caution": "The crystal's structure or ground state is in some doubt; see the notes after the results.", "values": {"sites": {"Ba1": {"Vzz_1e21_V_per_m2": -6.96, "asymmetry": 0.69, "isotope": "137Ba", "quadrupole_coupling_size_MHz": 39.7, "highest_NQR_line_MHz": 21.4}, "Ba2": {"Vzz_1e21_V_per_m2": -8.04, "asymmetry": 0.08, "isotope": "137Ba", "quadrupole_coupling_size_MHz": 45.9, "highest_NQR_line_MHz": 23.0}, "Ba3": {"Vzz_1e21_V_per_m2": 12.4, "asymmetry": 0.73, "isotope": "137Ba", "quadrupole_coupling_size_MHz": 70.9, "highest_NQR_line_MHz": 38.5}, "Si": {"Vzz_1e21_V_per_m2": -2.33, "asymmetry": 0.79}, "As1": {"Vzz_1e21_V_per_m2": 16.3, "asymmetry": 0.08, "Vzz_axis": "towards a neighbouring Si", "isotope": "75As", "quadrupole_coupling_size_MHz": 123, "highest_NQR_line_MHz": 61.4}, "As2": {"Vzz_1e21_V_per_m2": -18.2, "asymmetry": 0.54, "Vzz_axis": "at 90° to its shortest bond (to Si)", "isotope": "75As", "quadrupole_coupling_size_MHz": 137, "highest_NQR_line_MHz": 71.5}}}, "structure": {"cell": {"a": 9.566, "b": 17.481, "c": 7.718, "beta": 122.58}, "sites": [["Ba", "4e", 0, 0.0565, 0.25], ["Ba", "4e", 0, 0.5659, 0.25], ["Ba", "4e", 0, 0.8097, 0.25], ["Si", "8f", 0.148, 0.3186, 0.3435], ["As", "8f", 0.2394, 0.4276, 0.2545], ["As", "8f", 0.2455, 0.198, 0.2945]], "relaxed_in": "r²SCAN+rVV10", "starting_structure": "a measured one from the Crystallography Open Database"}, "ground_state": {"method": "r²SCAN+rVV10", "program": "dft", "energy_above_hull_meV_per_atom": 0, "magnetic_order": "none"}, "notes_on_the_results": {"notes": ["By Löwdin's projections, As1's p orbital along the axis of Vzz holds 1.11 electrons, and the two across it 1.43 each on average; As2's p orbital along the axis of Vzz holds 1.50 electrons, and the two across it 1.18 each on average. These counts move charge from anions to cations, so they compare only between sites with like neighbours, and to about 0.03 electron. In our tests such counts followed large changes of a gradient, but not always those of about 10%.", "The remaining notes are on the crystal's structure and ground state.", "At its size, the gap in r²SCAN+rVV10 is typically 20 to 40% too narrow, by our tests, and can be under half the real one."]}, "run_times": {"this_property": ["r²SCAN+rVV10 single point with electric field gradients (18 atoms, 80 k-points): 12 s on 16 vCPUs (AMD EPYC).", "r²SCAN+rVV10 single point (18 atoms, 80 k-points): 21 s on 16 vCPUs (AMD EPYC).", "Together these used 8.8 vCPU-minutes."]}}